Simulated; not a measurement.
{"formula": "CsUSeS", "space_group": "R3m", "property": "band gap", "method": {"name": "HSE06, without phonons or spin–orbit coupling", "program": "dft", "known_error": "We have no test on such magnets, and in our tests on four magnetic dioxides of actinides HSE06 missed the measured gap by 0.3 eV on average."}, "notes": ["HSE06 with spin–orbit coupling isn't set up here for magnets.", "Spin–orbit coupling, which is left out, splits a partly filled f shell, and may change this gap markedly.", "Coordinates of k are in the reciprocal axes of the conventional cell.", "The remaining notes are on the crystal's structure and ground state.", "A partly filled 5f shell has several states in r²SCAN, and a calculation can end in one that is up to 0.1 eV per atom above the lowest, with another gap and another ranking of the magnetic orders.", "The ground state's moments on uranium are the spins alone, without the orbital moments that spin–orbit coupling brings. The real moments on uranium, and their order, may be quite different, or they may vanish.", "r²SCAN puts the filled 5f levels of uranium too high and the empty ones too low, which can close a gap, and then makes its magnetic order unreliable.", "r²SCAN+rVV10 can give a metal moments that are too large, or that the real one lacks, and can choose the wrong order."], "caution": "Some of these results are doubtful; see the notes after them.", "values": {"band_gap_eV": 0.56, "gap_type": "direct", "valence_top_at": "zone-boundary point k = (0, 0.5, 1)", "conduction_bottom_at": "zone-boundary point k = (0, 0.5, 1)", "least_direct_gap_eV": 0.56, "band_gap_with_spin_orbit_eV": null}, "structure": {"cell": {"a": 4.194, "c": 25.001}, "sites": [["Cs", "3a", 0, 0, 0], ["U", "3a", 0, 0, 0.1737], ["Se", "3a", 0, 0, 0.773], ["S", "3a", 0, 0, 0.5669]], "relaxed_in": "r²SCAN+rVV10", "starting_structure": "a calculated one from the Alexandria database"}, "ground_state": {"method": "r²SCAN+rVV10", "program": "dft", "energy_above_hull_meV_per_atom": 21, "band_gap_eV": 0.0, "band_gap_with_spin_orbit_eV": 0.0, "magnetic_order": "ferromagnetic", "kind_of_order_is_decided_in_this_method": false}, "notes_on_the_results": {"notes": ["Both edges belong to the majority spin.", "HSE06's state is the lower of two that were found with the d or f orbitals filled differently, by 107 meV per atom.", "The structure was relaxed as a metal's, since r²SCAN+rVV10 leaves it no gap.", "The remaining notes are on the crystal's structure and ground state.", "The magnetic order is undecided, since the lowest states are too close to rank with confidence.", "The ground state's bands, in r²SCAN+rVV10, touch or overlap only slightly, and that functional can close a real gap.", "Spin–orbit coupling takes the ground state's density of states at the Fermi level from 0.11 to 0.14 per eV per atom."]}, "run_times": {"this_property": ["HSE06 single point with band energies, with its SCF unconverged (4 atoms, 196 k-points, bands at 10 k-points, spin-polarised): 31 s on 16 vCPUs (Intel Xeon).", "HSE06 single point with band energies, 3 runs (4 atoms, 196 k-points, spin-polarised): from 5.9 min (bands at 7 k-points) to 11 min (bands at 10 k-points) on 16 vCPUs (Intel Xeon), summing to 24 min.", "PBEsol+U single point, 2 runs (4 atoms, 25 k-points, spin-polarised): 6 to 37 s each on 4 vCPUs (Intel Xeon).", "PBEsol+U search for the lowest filling of the orbitals (4 atoms, 25 k-points, spin-polarised, light settings): 33 s on 4 vCPUs (Intel Xeon).", "Together these used 6.5 vCPU-hours."]}}